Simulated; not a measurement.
{"formula": "K3AuH4", "space_group": "Pmmn", "property": "refractive index and optical absorption", "method": {"name": "r²SCAN by independent particles, moved to HSE06's gap, without excitons, local fields, phonons or spin–orbit coupling", "program": "dft", "known_error": "In our tests on 54 crystals with direct gaps over 1.2 eV, it missed the refractive index measured below the gap by 3% on average, while Abbe numbers were about a quarter too high, and absorption near the edge was often only half the measured."}, "notes": ["If p, d or f levels of Au form a band edge, spin–orbit coupling mixes them, which can brighten a weak or forbidden transition, though not one that parity forbids, and can shrink the spread between polarisations.", "The onsets share the error of HSE06's gap. In our tests on 150 semiconductors to which it gave 1 to 4 eV, HSE06 missed the measured gap by 0.3 eV on average, and was up to about 1 eV too narrow in ionic ones.", "Coordinates of k are in the reciprocal axes of the conventional cell.", "The remaining notes are on the crystal's structure and ground state.", "The gap in r²SCAN is typically 20 to 30% too narrow, by our tests."], "values": {"refractive_index_at_long_wavelengths": 1.95, "electronic_permittivity": 3.79, "refractive_index_at_589_nm": 2.06, "refractive_index_at_589_nm_by_polarisation": {"along a": 2.11, "along b": 1.97, "along c": 2.1}, "birefringence_at_long_wavelengths": 0.086, "birefringence_at_589_nm": 0.138, "abbe_number": 9.9, "onset_of_direct_absorption_at_1_per_μm_eV": 3.16, "onset_above_band_gap_eV": 0.14, "onset_of_direct_absorption_at_10_per_μm_eV": 3.48, "direct_absorption_at_589_nm_per_μm": 0, "efficiency_of_an_ideal_solar_cell_0.5_μm_thick_by_direct_absorption_percent": 2.9}, "structure": {"origin_choice": 2, "cell": {"a": 5.808, "b": 8.596, "c": 5.92}, "sites": [["K", "2a", 0.25, 0.25, 0.1406], ["K", "4e", 0.25, -0.0003, 0.689], ["Au", "2b", 0.25, 0.75, 0.2471], ["H", "4e", 0.25, 0.5629, 0.1567], ["H", "4f", 0.5162, 0.25, 0.5354]], "relaxed_in": "r²SCAN", "starting_structure": "a calculated one from the Alexandria database"}, "ground_state": {"method": "r²SCAN", "program": "dft", "energy_above_hull_meV_per_atom": 29, "magnetic_order": "none"}, "notes_on_the_results": {"notes": ["Every transition is moved up by 0.51 eV, which makes the least direct gap 3.14 eV, as in HSE06. The band gap in HSE06 is 3.01 eV, and without phonons nothing is absorbed between the two.", "The transition across r²SCAN's least direct gap, at a point near k = (0, 0, 0.18), is weak: its Kane energy 2|p|²/m is 0.97 eV, as a mean over polarisations (2.9 along a, 0.00 along b and 0.00 along c). The first transition at that point whose mean Kane energy is 1 eV or more lies 0.22 eV higher.", "Some polarisation reaches 1 per μm at 3.14 eV, and at 3.46 eV all of them do, a spread of 0.33 eV. By axis, it is first reached at 3.14 eV along a, 3.46 eV along b and 3.25 eV along c.", "Up to 10 eV, the mean ε₂, smoothed by 0.1 eV, has peaks of 6.7 at 4.8 eV and 1.9 at 9.3 eV.", "Sunlight (AM1.5G) offers 1.8 mA/cm² above the band gap of 3.01 eV, of which a film 500 nm thick on a mirror, with no reflection at its front, absorbs 1.2 by direct transitions. With only the radiative loss of a perfect absorber with that gap, a film's efficiency would be 2.9%."]}, "run_times": {"this_property": ["HSE06 single point with band energies (16 atoms, 32 k-points, bands at 5 k-points): 11 s on 16 vCPUs (AMD EPYC).", "r²SCAN single point with independent-particle optics (16 atoms, 72 k-points, 36-point k-mesh for the optics, 109 bands, k·p interpolation between the k-points): 70 s on 4 vCPUs (Intel Xeon).", "r²SCAN single point with independent-particle optics (16 atoms, 72 k-points, 1 k-point for the optics, 29 empty bands): 21 s on 4 vCPUs (Intel Xeon).", "Together these used 9.0 vCPU-minutes."]}}